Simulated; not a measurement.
{"series": "Al(CH3)3I* → Al(CH3)2I* + CH3*, on the clean faces of conductors", "what_changes": "the face", "about": "These values are gathered from the members' own records, and the series may have further members that aren't given here. A pair of members is compared in the methods that have both. The methods disagree on it if two put it in opposite orders, each by more than any stated margin, and it's otherwise too close to tell if one is within that margin. Signs are counted likewise. A percentage is null where the mean size is within the margin. Agreement between methods doesn't show that they're right.", "quantities": [{"quantity": "the reaction's energy, in eV", "methods_and_checks": ["Plane-wave PAW DFT. rev-vdW-DF2 made the structures and vibrations, from starts that learned potentials proposed, and r²SCAN+rVV10, optB88-vdW and RPBE are single points on those structures. optB88-vdW is close kin to rev-vdW-DF2, so their agreement shows little, and RPBE has no dispersion, so it binds large fragments too weakly. A star marks what is adsorbed. Each fragment is alone in its cell on a clean face, where a film that grows is crowded and rough. Energies are electronic, with no zero-point energy unless they say so. Against 9 binding energies of H, O and small molecules on Ru, Rh and Ir, derived from measurements, the mean absolute error was 0.33 eV (29% of the mean size) in rev-vdW-DF2, 0.49 (43%) in r²SCAN+rVV10, 0.33 (29%) in optB88-vdW and 0.29 (25%) in RPBE. In rev-vdW-DF2, all of them were too strong. RPBE's error is mostly that of NH₃ and two alkanes, which it binds too weakly or not at all. In rev-vdW-DF2, 7 differences between them of over 0.2 eV (0.61 on average) were 25% off, and 100% had the right sign. So rev-vdW-DF2 missed our pass mark (0.2 eV and 25%, with differences under 50% off and 85% right in sign). Trends between faces are barely tested. No measured case had a halogen, a precursor or a large ligand, or was on Mo or a compound. In all 26 whole reactions that were checked against tabulated enthalpies (of metal halides, carbonyls and RuO₄), all four methods put the way from the gaseous precursor to the film too far uphill, by a mean 1.6 to 1.9 eV a molecule (47% to 57% of the mean size). Their spread doesn't show this error, and how it's shared among the steps is unknown."], "members": [{"member": "Al₃Sc(111)", "rev-vdW-DF2": -0.38, "r²SCAN+rVV10": -0.43, "optB88-vdW": -0.33, "RPBE": -0.22}, {"member": "Al₃Ta(110)", "rev-vdW-DF2": -0.59, "r²SCAN+rVV10": -0.68, "RPBE": -0.39}, {"member": "Al₃Ti(110)", "rev-vdW-DF2": -0.38, "r²SCAN+rVV10": -0.38, "optB88-vdW": -0.28, "RPBE": -0.2}, {"member": "Cu(111)", "rev-vdW-DF2": -0.33, "r²SCAN+rVV10": -0.54, "optB88-vdW": -0.19, "RPBE": 0.02}, {"member": "D0₂₃-ZrAl₃(110)", "rev-vdW-DF2": -0.43, "r²SCAN+rVV10": -0.51, "optB88-vdW": -0.31, "RPBE": -0.21}, {"member": "Mo(111)", "rev-vdW-DF2": -1.64, "r²SCAN+rVV10": -1.83, "optB88-vdW": -1.45, "RPBE": -1.48}, {"member": "Mo(321)", "rev-vdW-DF2": -1.6, "r²SCAN+rVV10": -1.76, "optB88-vdW": -1.4, "RPBE": -1.27}, {"member": "η₂-CuAl(001)", "rev-vdW-DF2": -0.76, "r²SCAN+rVV10": -0.75, "optB88-vdW": -0.75, "RPBE": -0.6}, {"member": "θ-CuAl₂(001)", "rev-vdW-DF2": -0.51, "r²SCAN+rVV10": -0.52, "optB88-vdW": -0.5, "RPBE": -0.43}, {"member": "θ-CuAl₂(101)", "rev-vdW-DF2": -0.55, "r²SCAN+rVV10": -0.74, "optB88-vdW": -0.49, "RPBE": -0.39}]}, {"quantity": "the barrier, as the rise from the reactants to the highest of them, the top and the products, in eV", "methods_and_checks": ["Plane-wave PAW DFT. rev-vdW-DF2 made the structures and vibrations, from starts that learned potentials proposed, and r²SCAN+rVV10, optB88-vdW and RPBE are single points on those structures. optB88-vdW is close kin to rev-vdW-DF2, so their agreement shows little, and RPBE has no dispersion, so it binds large fragments too weakly. A star marks what is adsorbed. Each fragment is alone in its cell on a clean face, where a film that grows is crowded and rough. Energies are electronic, with no zero-point energy unless they say so. Against 15 barriers of small molecules on Ru, Rh, Ir and NiAl, derived from measurements (three are those of functionals that match molecular beams, one of them RPBE), the mean absolute error was 0.41 eV (46% of the mean size) in rev-vdW-DF2, 0.50 (55%) in r²SCAN+rVV10, 0.35 (39%) in optB88-vdW and 0.16 (18%) in RPBE. On average rev-vdW-DF2 put the 7 from the gas 0.56 eV (77%) too low, the 5 splittings on the surface 0.29 eV (31%) too low and the 3 recombinations 0.28 eV (22%) too high. In rev-vdW-DF2, 29 differences between them of over 0.2 eV (0.87 on average) were 58% off, and 86% had the right sign. So rev-vdW-DF2 missed our pass mark (0.2 eV and 25%, with differences under 50% off and 85% right in sign). RPBE met it. Trends between faces are barely tested. No measured case had a halogen, a precursor or a large ligand, or was on Mo or a silicide. In all 26 whole reactions that were checked against tabulated enthalpies (of metal halides, carbonyls and RuO₄), all four methods put the way from the gaseous precursor to the film too far uphill, by a mean 1.6 to 1.9 eV a molecule (47% to 57% of the mean size). Their spread doesn't show this error, and how it's shared among the steps is unknown."]}]}